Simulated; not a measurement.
{"formula": "Ba2Ta6O15(TeO3)2", "space_group": "C2/m", "property": "electronic permittivity and Born charges", "method": {"name": "HSE06 perturbation theory, with the ions held, on the structure from r²SCAN", "program": "dft", "known_error": "In our tests of HSE06 on 19 crystals without moments, the electronic permittivity was typically 2% from the measured one, and at worst 35% too low."}, "notes": ["Those differ slightly, which adds to the error of any difference between the runs, and can by itself fail a check.", "The indices and the reflectance, at normal incidence, hold well below the gap and above the vibrations, and the polarisability is by Clausius and Mossotti's relation. A single permittivity is a mean over directions, and the single index and the reflectance follow from the mean electronic permittivity. The principal indices are listed lowest first, and the birefringence is their spread.", "Tensors have x along a and y in the plane of a and b, and a Born tensor is that of the atom at its site's listed position, with a row for each direction of the field. An element's sites are numbered in the structure's order.", "The structure's stability wasn't tested in HSE06.", "The values leave out spin–orbit coupling.", "The remaining notes are on the crystal's structure and ground state.", "In a wide-gap oxide of Ti, V, Nb, Ta, Mo or W, the gap in r²SCAN is typically 0 to 15% below the measured edge of absorption, by our tests."], "caution": "Some of these results are doubtful; see the notes after them.", "values": {"electronic_permittivity": 4.13, "refractive_index": 2.03, "principal_refractive_indices": [1.961, 2.06, 2.074], "birefringence": 0.114, "reflectance_below_the_gap": 0.116, "electronic_polarisability_Å3_per_formula_unit": 55.5, "electronic_permittivity_tensor": [[4.24, 0, 0.05], [0, 4.3, 0], [0.05, 0, 3.85]], "born_charges_e": [{"site": "Ba", "mean": 2.81, "tensor": [[2.7, 0, -0.23], [0, 2.96, 0], [-0.15, 0, 2.77]]}, {"site": "Ta1", "mean": 8.35, "tensor": [[8.57, 0, -0.23], [0, 8.65, 0], [-0.05, 0, 7.84]]}, {"site": "Ta2", "mean": 6.97, "tensor": [[7.56, 0, 0], [0, 7.82, 0], [-0.41, 0, 5.54]]}, {"site": "Ta3", "mean": 6.89, "tensor": [[7.23, 0, 0.38], [0, 6.18, 0], [0.71, 0, 7.25]]}, {"site": "Te", "mean": 3.4, "tensor": [[3.55, 0, 0.48], [0, 4.22, 0], [0.42, 0, 2.42]]}, {"site": "O1", "mean": -3.25, "tensor": [[-6.39, 0, 2.35], [0, -1.27, 0], [2.02, 0, -2.08]]}, {"site": "O2", "mean": -2.69, "tensor": [[-1.71, 0, -0.53], [0, -2.42, 0], [-0.57, 0, -3.94]]}, {"site": "O3", "mean": -3.01, "tensor": [[-5.41, 0, 0.67], [0, -2.01, 0], [0.59, 0, -1.6]]}, {"site": "O4", "mean": -2.03, "tensor": [[-2.95, 0, -0.68], [0, -1.51, 0], [-0.33, 0, -1.65]]}, {"site": "O5", "mean": -2.91, "tensor": [[-5.7, 0, 1.99], [0, -1.08, 0], [1.91, 0, -1.95]]}, {"site": "O6", "mean": -3.03, "tensor": [[-1.9, 0.95, -0.78], [0.93, -4.09, 2.28], [-0.81, 2.14, -3.11]]}, {"site": "O7", "mean": -2.95, "tensor": [[-1.68, -0.88, -0.89], [-0.9, -4.26, -2.27], [-0.79, -1.87, -2.89]]}, {"site": "O8", "mean": -2.1, "tensor": [[-1.74, 0.62, 0.16], [0.72, -2.74, 0.19], [0.02, 0.51, -1.81]]}]}, "structure": {"cell": {"a": 16.751, "b": 5.694, "c": 9.613, "beta": 96.77}, "sites": [["Ba", "4i", 0.1372, 0, 0.5283], ["Ta", "4i", 0.0996, 0, 0.9192], ["Ta", "4i", 0.3236, 0, 0.8264], ["Ta", "4i", 0.4793, 0, 0.3355], ["Te", "4i", 0.2748, 0, 0.2481], ["O", "2a", 0, 0, 0], ["O", "4h", 0, 0.2791, 0.5], ["O", "4i", 0.2093, 0, 0.8479], ["O", "4i", 0.358, 0, 0.3975], ["O", "4i", 0.4181, 0, 0.721], ["O", "8j", 0.066, 0.2412, 0.7792], ["O", "8j", 0.1454, 0.2487, 0.0536], ["O", "8j", 0.218, 0.2404, 0.3307]], "relaxed_in": "r²SCAN", "starting_structure": "a measured one from the Crystallography Open Database"}, "ground_state": {"method": "r²SCAN", "program": "dft", "energy_above_hull_meV_per_atom": 0, "magnetic_order": "none"}, "notes_on_the_results": {"notes": ["The field's k-mesh was a little too coarse. So HSE06's response is corrected by two thirds of the change that r²SCAN shows from that mesh to a converged one, since HSE06's electronic permittivity changed by about that share in our tests. Uncorrected, the mean electronic permittivity is 4.09."]}, "run_times": {"this_property": ["HSE06 single point (31 atoms, 9 k-points): 27 s on 16 vCPUs (AMD EPYC).", "HSE06 DFPT permittivity and Born charges with their ground state (31 atoms, 9 k-points): 22 min on 16 vCPUs (AMD EPYC).", "r²SCAN DFPT permittivity and Born charges with their ground state (31 atoms, 9 k-points): 1.9 min on 16 vCPUs (AMD EPYC).", "r²SCAN DFPT permittivity and Born charges with their ground state (31 atoms, 24 k-points, further k-points of its own for the field's response): 49 s on 16 vCPUs (AMD EPYC).", "Together these used 6.6 vCPU-hours."]}}